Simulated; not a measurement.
{"material": "amorphous SiO₂/largely crystalline HfO₂ with an oxide layer of 75% Zr and 25% Ge", "family": "dipole layers between amorphous silica and largely crystalline hafnia", "design": {"dopant": "Zr", "codopant": "Ge", "share": 25}, "added_cations_1e14_per_cm2": {"Ge": 1.81, "Zr": 5.44}, "method": "Learned potentials made this structure. NEP89 quenched the two films, and PET-MAD relaxed them, and then, with every mass set to 25 u, melted the middle of the stack at 5000 K, held it at 3200 K for 4.5 ps, cooled it to 1400 K in 9 ps and then to 100 K, and relaxed it. r²SCAN at 500 eV (PAW, Γ point, dipole correction) then relaxed it for up to 12 steps, towards 0.12 eV/Å. Atoms tagged 0 stayed where the potentials put them, and those tagged 2 moved as one body. The undoped stacks' and crystalline oxides' values were calculated beforehand in the DFT code, with the same PAW files. A threshold shift is the vacuum step of a blank, which is the same stack with a layer of HfO₂, less this stack's.", "check_against_measurements": "This method missed its check: for six elements, differences between mean shifts were 0.32 V off, where 0.25 was allowed and predicting no change gives 0.44. That supports a large change's direction, and not its size. The other quantities are unchecked. No measured shift was compared for Ge. No measured shift was compared for Zr.", "limits": "There is no silicon channel, gate metal or fixed charge, and the layer was put at the interface by hand. The potentials have no explicit long-range electrostatics. PET-MAD's energies favour large dipoles more than r²SCAN's do, so it probably exaggerates differences between layers. The slab's free faces can set its gap. The melt's height is fixed by an assumed volume for each oxide, which the added thickness mostly repeats.", "note": "This is one small glass. Its step scatters from glass to glass by 0.6 to 1.2 V, depending on the layer, so only the mean of many is a prediction. A state's shares are as the DFT code divides it among the atoms, and another division would give other shares.", "zero_of_the_shifts": "The blank only adds HfO₂ to HfO₂, which should shift nothing, yet its vacuum step lies 0.26 ± 0.05 V from that of the stack with no layer, for an unknown cause. So the zero of these shifts is unsure by about that much, and those from the blank were mostly more negative than the measured ones. This layer's mean shift is negative from the blank and positive from the stack with no layer, so the calculation doesn't show which way it moves a threshold.", "threshold_shift_of_all_cells_V": {"mean": -0.097, "standard_error": 0.07, "cells": 127, "mean_from_the_stack_with_no_layer": 0.168}, "r2SCAN": {"vacuum_step_hafnia_less_silica_eV": -1.076, "slab_gap_eV": 4.335, "highest_filled_state_shares": {"O": 0.96, "Si": 0.0, "Hf": 0.04, "Zr": 0.0, "Ge": 0.0}, "lowest_empty_state_shares": {"O": 0.51, "Si": 0.04, "Hf": 0.18, "Zr": 0.14, "Ge": 0.14}, "threshold_shift_V": -0.275, "largest_force_left_eV_per_angstrom": 0.047, "dopants": {"Ge": {"effective_coordination_number": 4.34, "oxygen_bond_angstrom": 1.797, "share_of_its_oxygens_on_Si": 0.56, "share_of_its_oxygens_on_Hf": 0.44}, "Zr": {"effective_coordination_number": 4.98, "oxygen_bond_angstrom": 2.067, "share_of_its_oxygens_on_Si": 0.08, "share_of_its_oxygens_on_Hf": 0.67}}, "Si_O_Si_bridges": 45, "oxygens_on_one_Si": 6, "O_O_bonds": 0}, "structure_from_the_learned_potentials": {"cell_angstrom": [10.5, 10.5, 29.0], "elements": "O O O O Si O O Si O Si O Si O O O O O Si Si O O Si Si Si O Si O O O Si O O O Si Si O O O Si O Si O O Si O Si O O Si O O O O O Si O O O O O O Si O Si Si O O O Si O O Si O O Hf O O O O O Hf O Hf Hf O O O Hf Hf O Hf Hf O O Hf Hf O O O O O O O O O Hf O O Hf Hf O O O O O O O Hf O O O Hf Hf Hf O Hf Hf O O O Hf O O O Hf O O O Hf O Hf O Hf O O O O O O O Zr Zr Zr Zr Ge O O O O Zr O O Zr O O Ge O O", "tags": "111010101100111010101010011111110101000001110000000000011001110011110001112212122212112122222111111122121221212212112121112111222212211221112122111111111111111111111111", "positions_angstrom": [[2.984, 4.381, 14.011], [7.776, 8.368, 9.602], [9.717, 2.14, 12.108], [5.884, 2.443, 5.55], [0.654, 1.641, 11.552], [0.564, 1.267, 5.466], [4.032, 5.378, 11.902], [8.22, 1.629, 8.351], [8.561, 5.915, 9.476], [4.561, 5.437, 10.333], [4.979, 0.571, 7.316], [3.121, 4.092, 7.733], [6.423, 9.267, 11.633], [0.344, 9.087, 9.724], [0.324, 7.689, 11.985], [8.508, 2.124, 5.311], [8.925, 9.258, 11.669], [9.2, 8.319, 5.928], [1.604, 8.323, 9.06], [8.0, 7.351, 5.322], [5.565, 1.015, 9.845], [5.835, 0.018, 8.569], [7.662, 8.343, 11.196], [1.862, 1.843, 8.828], [3.276, 1.653, 5.682], [4.326, 8.041, 8.985], [8.362, 2.01, 9.886], [3.534, 4.832, 9.184], [1.447, 4.993, 11.661], [1.597, 6.61, 11.617], [8.061, 4.056, 11.501], [1.772, 6.979, 10.019], [7.012, 6.582, 7.599], [7.588, 5.397, 10.707], [3.934, 6.487, 6.22], [3.062, 9.004, 9.288], [9.583, 1.3, 7.547], [5.411, 6.386, 5.526], [4.66, 1.943, 6.5], [0.157, 7.94, 5.278], [6.974, 6.236, 5.998], [0.732, 0.019, 11.824], [3.098, 1.452, 9.806], [8.282, 2.428, 11.439], [1.915, 0.639, 7.736], [9.534, 1.0, 5.944], [1.792, 3.168, 7.865], [2.84, 7.321, 5.361], [8.152, 7.243, 8.559], [7.395, 0.229, 8.162], [2.162, 9.77, 5.475], [4.149, 7.168, 7.662], [7.429, 4.682, 5.679], [3.195, 5.057, 6.445], [1.643, 8.293, 5.858], [4.686, 0.614, 12.163], [4.641, 7.061, 10.196], [9.048, 9.944, 5.677], [7.467, 2.858, 7.592], [7.549, 6.771, 11.65], [4.22, 3.05, 11.423], [6.225, 0.156, 12.466], [4.41, 3.12, 7.59], [1.981, 0.748, 6.091], [4.349, 1.546, 10.826], [0.666, 1.91, 9.925], [5.57, 8.988, 8.745], [2.39, 7.068, 12.991], [7.337, 3.072, 5.984], [9.196, 7.953, 7.531], [1.437, 8.235, 7.455], [10.491, 9.19, 11.308], [4.01, 5.87, 19.297], [1.307, 9.34, 14.395], [2.222, 0.688, 23.294], [0.47, 7.086, 23.718], [0.646, 3.149, 16.189], [2.226, 9.934, 21.709], [9.255, 6.112, 17.649], [5.723, 9.942, 21.706], [9.221, 0.689, 23.292], [5.723, 7.415, 21.907], [0.429, 7.419, 18.206], [5.722, 0.692, 23.29], [3.418, 7.611, 15.598], [0.584, 0.702, 19.883], [5.722, 2.165, 21.9], [9.358, 10.027, 19.571], [7.474, 8.528, 22.19], [7.473, 4.646, 23.663], [5.722, 5.941, 23.294], [0.474, 3.274, 22.192], [3.974, 4.645, 23.666], [0.587, 5.912, 19.563], [5.92, 4.884, 19.579], [2.441, 4.008, 16.045], [9.125, 0.916, 18.253], [4.056, 10.351, 15.846], [3.856, 8.739, 20.173], [7.764, 4.512, 15.522], [0.472, 4.644, 23.663], [9.223, 7.41, 21.897], [0.506, 8.658, 19.956], [7.476, 7.088, 23.716], [7.561, 6.222, 19.707], [7.473, 3.278, 22.189], [2.222, 7.407, 21.903], [5.815, 7.236, 13.985], [3.971, 8.526, 22.193], [9.221, 4.796, 19.566], [7.473, 9.896, 23.664], [0.471, 9.894, 23.66], [7.529, 3.679, 20.123], [2.223, 2.157, 21.902], [3.78, 0.678, 19.618], [6.368, 2.058, 15.547], [3.97, 7.087, 23.722], [4.099, 6.794, 17.45], [9.224, 2.16, 21.902], [9.22, 8.553, 18.195], [5.444, 8.297, 18.201], [4.199, 2.223, 18.412], [3.972, 3.278, 22.191], [3.998, 6.4, 14.06], [6.107, 5.94, 17.613], [2.184, 9.91, 19.496], [2.222, 5.938, 23.295], [5.722, 4.693, 21.708], [3.972, 1.837, 23.718], [3.974, 9.896, 23.667], [5.426, 9.801, 19.579], [7.471, 1.839, 23.715], [9.22, 9.938, 21.706], [5.747, 0.67, 18.076], [7.409, 7.547, 18.161], [9.223, 4.687, 21.705], [0.472, 1.835, 23.721], [9.386, 3.578, 17.989], [2.263, 4.704, 19.513], [1.667, 0.29, 17.599], [9.222, 5.94, 23.289], [7.386, 9.064, 19.876], [0.473, 8.524, 22.189], [2.225, 4.686, 21.71], [7.19, 1.45, 12.182], [4.09, 3.473, 20.056], [3.965, 2.799, 16.426], [0.57, 7.987, 16.309], [8.722, 7.914, 14.196], [0.415, 3.443, 20.031], [2.259, 9.412, 16.097], [0.229, 7.64, 14.373], [5.91, 0.238, 16.088], [5.992, 3.908, 16.2], [2.803, 3.908, 12.274], [0.311, 5.689, 14.983], [5.835, 3.434, 18.144], [6.998, 8.779, 16.22], [6.11, 4.989, 10.16], [0.3, 2.034, 18.3], [2.286, 3.062, 18.281], [2.266, 5.534, 17.429], [9.588, 4.634, 16.193], [2.436, 8.278, 18.054], [6.531, 10.05, 14.001], [7.074, 8.315, 14.526], [1.841, 2.386, 12.346], [4.433, 5.32, 15.808]]}, "structure_after_r2SCAN": {"cell_angstrom": [10.5, 10.5, 29.0], "elements": "O O O O Si O O Si O Si O Si O O O O O Si Si O O Si Si Si O Si O O O Si O O O Si Si O O O Si O Si O O Si O Si O O Si O O O O O Si O O O O O O Si O Si Si O O O Si O O Si O O Hf O O O O O Hf O Hf Hf O O O Hf Hf O Hf Hf O O Hf Hf O O O O O O O O O Hf O O Hf Hf O O O O O O O Hf O O O Hf Hf Hf O Hf Hf O O O Hf O O O Hf O O O Hf O Hf O Hf O O O O O O O Zr Zr Zr Zr Ge O O O O Zr O O Zr O O Ge O O", "tags": "111010101100111010101010011111110101000001110000000000011001110011110001112212122212112122222111111122121221212212112121112111222212211221112122111111111111111111111111", "positions_angstrom": [[2.813, 4.42, 13.892], [7.771, 8.378, 9.582], [9.682, 2.155, 12.098], [5.884, 2.443, 5.55], [0.607, 1.641, 11.517], [0.564, 1.267, 5.466], [3.947, 5.398, 11.856], [8.22, 1.629, 8.351], [8.551, 5.918, 9.483], [4.531, 5.458, 10.316], [4.979, 0.571, 7.316], [3.121, 4.092, 7.733], [6.375, 9.294, 11.567], [0.313, 9.136, 9.67], [0.17, 7.656, 11.834], [8.508, 2.124, 5.311], [8.87, 9.319, 11.632], [9.2, 8.319, 5.928], [1.579, 8.358, 9.043], [8.0, 7.351, 5.322], [5.556, 1.028, 9.835], [5.835, 0.018, 8.569], [7.625, 8.366, 11.172], [1.862, 1.843, 8.828], [3.276, 1.653, 5.682], [4.306, 8.054, 8.979], [8.353, 2.022, 9.881], [3.514, 4.838, 9.174], [1.358, 4.968, 11.519], [1.46, 6.587, 11.502], [8.024, 4.074, 11.5], [1.711, 6.98, 9.934], [7.012, 6.582, 7.599], [7.554, 5.414, 10.699], [3.934, 6.487, 6.22], [3.042, 9.014, 9.296], [9.583, 1.3, 7.547], [5.411, 6.386, 5.526], [4.66, 1.943, 6.5], [0.157, 7.94, 5.278], [6.974, 6.236, 5.998], [0.687, 0.025, 11.769], [3.086, 1.448, 9.797], [8.249, 2.448, 11.427], [1.915, 0.639, 7.736], [9.534, 1.0, 5.944], [1.792, 3.168, 7.865], [2.84, 7.321, 5.361], [8.152, 7.243, 8.559], [7.395, 0.229, 8.162], [2.162, 9.77, 5.475], [4.149, 7.168, 7.662], [7.429, 4.682, 5.679], [3.195, 5.057, 6.445], [1.643, 8.293, 5.858], [4.638, 0.629, 12.132], [4.622, 7.078, 10.191], [9.048, 9.944, 5.677], [7.467, 2.858, 7.592], [7.498, 6.795, 11.623], [4.178, 3.07, 11.395], [6.179, 0.178, 12.409], [4.41, 3.12, 7.59], [1.981, 0.748, 6.091], [4.334, 1.567, 10.805], [0.643, 1.917, 9.896], [5.554, 8.993, 8.746], [2.209, 7.064, 12.88], [7.337, 3.072, 5.984], [9.196, 7.953, 7.531], [1.437, 8.235, 7.455], [10.426, 9.213, 11.245], [3.751, 5.867, 19.1], [1.115, 9.325, 14.172], [1.968, 0.672, 23.05], [0.216, 7.07, 23.474], [0.394, 3.132, 15.961], [1.972, 9.918, 21.466], [9.038, 6.066, 17.429], [5.469, 9.926, 21.462], [8.967, 0.673, 23.048], [5.469, 7.399, 21.663], [0.227, 7.368, 17.993], [5.468, 0.676, 23.047], [3.19, 7.668, 15.426], [0.324, 0.697, 19.641], [5.468, 2.149, 21.657], [9.12, 9.998, 19.322], [7.22, 8.512, 21.946], [7.219, 4.63, 23.419], [5.468, 5.925, 23.051], [0.22, 3.258, 21.948], [3.72, 4.629, 23.423], [0.31, 5.905, 19.406], [5.677, 4.878, 19.35], [2.142, 4.076, 15.884], [8.904, 0.853, 17.96], [3.876, 10.363, 15.708], [3.61, 8.75, 19.934], [7.489, 4.524, 15.298], [0.219, 4.628, 23.419], [8.969, 7.394, 21.653], [0.28, 8.647, 19.715], [7.222, 7.072, 23.473], [7.326, 6.196, 19.505], [7.219, 3.262, 21.945], [1.969, 7.391, 21.66], [5.649, 7.255, 13.872], [3.717, 8.51, 21.95], [8.967, 4.767, 19.325], [7.219, 9.88, 23.421], [0.217, 9.878, 23.417], [7.27, 3.646, 19.871], [1.969, 2.141, 21.658], [3.52, 0.689, 19.365], [6.115, 2.057, 15.358], [3.716, 7.071, 23.478], [3.844, 6.854, 17.304], [8.97, 2.144, 21.658], [8.999, 8.49, 17.997], [5.196, 8.339, 17.98], [3.926, 2.236, 18.158], [3.718, 3.262, 21.948], [3.825, 6.435, 13.948], [5.858, 5.97, 17.442], [1.939, 9.922, 19.27], [1.968, 5.922, 23.052], [5.468, 4.677, 21.464], [3.718, 1.821, 23.474], [3.72, 9.879, 23.423], [5.175, 9.827, 19.359], [7.218, 1.823, 23.472], [8.966, 9.922, 21.463], [5.54, 0.724, 17.904], [7.165, 7.55, 17.981], [8.97, 4.671, 21.462], [0.218, 1.819, 23.477], [9.114, 3.539, 17.74], [1.99, 4.71, 19.301], [1.448, 0.343, 17.365], [8.968, 5.924, 23.045], [7.142, 9.06, 19.636], [0.22, 8.507, 21.945], [1.971, 4.67, 21.467], [7.143, 1.478, 12.157], [3.82, 3.455, 19.811], [3.697, 2.857, 16.188], [0.345, 8.043, 16.12], [8.557, 7.877, 14.049], [0.158, 3.417, 19.782], [2.049, 9.455, 15.882], [0.068, 7.606, 14.215], [5.732, 0.241, 15.945], [5.71, 3.911, 15.974], [2.719, 3.918, 12.181], [0.17, 5.657, 14.858], [5.565, 3.442, 17.905], [6.837, 8.752, 16.102], [6.077, 4.999, 10.154], [0.05, 2.01, 18.045], [2.022, 3.123, 18.016], [1.924, 5.63, 17.278], [9.323, 4.6, 15.967], [2.212, 8.321, 17.837], [6.453, 10.05, 13.925], [6.928, 8.299, 14.415], [1.798, 2.384, 12.297], [4.16, 5.385, 15.7]]}, "run_times": ["melt and quench of 2 cells with the learned potential PET-MAD, 64 runs (168 atoms): 2,061 to 4,903 s each on 4 vCPUs (AMD EPYC, Intel Xeon).", "r²SCAN relaxation, 128 runs (168 atoms): 101 to 600 s each on 16 vCPUs (AMD EPYC, Intel Xeon).", "HSE06 single point, 4 runs (168 atoms): 434 to 776 s each on 16 vCPUs (AMD EPYC, Intel Xeon)."]}